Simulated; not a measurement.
{"formula": "La2Bi7O14", "space_group": "P1", "property": "relaxed structure and formation energy", "method": {"name": "r²SCAN+rVV10", "program": "dft", "known_error": "On layered crystals in our tests, it missed measured formation enthalpies by 0.08 eV per atom and volumes by 1.9% on average. Its competing phases and elements may have used any of our builds. Put on one zero, their energies agreed within 0.13 meV per atom in nine of ten, but about one magnetic run in fifty ended in another state."}, "notes": ["The values with spin–orbit coupling rest on a further run, with no atom moved and the spins started along c. All the others leave it out. In our tests on four compounds of Pb, formation energies lay 0.12 eV per atom below measured enthalpies on average without the coupling, and 0.03 below with it.", "The hull is built from a list of measured and predicted phases of these elements, in the same method. Most of those were relaxed by a learned potential and then loosely by DFT, which in a few left the potential's cell as it was.", "Without spin–orbit coupling, which lowers free atoms of Tl, Pb, Bi and Po, the cohesive energy is too high.", "A label such as La1 counts that element's sites, in the structure's order.", "The formation energy is relative to double hcp La, rhombohedral Bi and O₂ molecules.", "Its gap is called direct or indirect in the zone of the magnetic cell, which is twice as large as the crystal's primitive cell and folds its bands.", "r²SCAN+rVV10 can choose the wrong magnetic order, or give one to a crystal that really has none."], "caution": "Some of these results are doubtful; see the notes after them.", "values": {"formation_energy_eV_per_atom": -1.808, "energy_above_hull_meV_per_atom": 69, "cohesive_energy_eV_per_atom": 4.68, "band_gap_eV": 0.52, "gap_is_direct": false, "least_direct_gap_eV": 0.66, "density_g_per_cm3": 8.23, "volume_Å3_per_atom": 17.24, "magnetic_order": "antiferromagnetic", "kind_of_order_is_decided_in_this_method": false, "net_moment_μB_per_formula_unit": 0.0, "formation_energy_with_spin_orbit_eV_per_atom": -1.685, "band_gap_with_spin_orbit_eV": 0.49, "dimensions_of_bonding": 2, "is_polar": true, "nearest_neighbours_Å": {"Bi–O": 2.06, "La–O": 2.32}, "neighbours": {"La1": "7 O at 2.32 to 2.67 Å [1 more O at 3.58 Å]", "La2": "9 O at 2.44 to 2.91 Å", "Bi1 and Bi6": "5 O at 2.07 to 2.46 Å", "Bi2": "5 O (4 at 2.10 to 2.27 and 1 at 2.99 Å)", "Bi3": "5 O at 2.06 to 2.26 Å", "Bi4 and Bi7": "4 O at 2.06 to 2.35 Å [BiO₄, all to one side, with angles of 74 to 171°]", "Bi5": "7 O (4 at 2.19 to 2.31 and 3 at 2.90 to 3.00 Å) [1 more O at 3.57 Å]", "O1 and O11": "2 Bi (1 at 2.07 and 1 at 2.90 to 2.92 Å) and 2 La at 2.44 to 2.49 Å", "O2": "3 Bi (1 at 2.26, 1 at 2.32 and 1 at 2.38 Å) and 1 La at 2.46 Å", "O3": "3 Bi (1 at 2.22, 1 at 2.25 and 1 at 2.30 Å) and 1 La at 2.91 Å", "O4": "3 Bi (1 at 2.06, 1 at 2.25 and 1 at 2.99 Å, the nearest two 141° apart)", "O5 and O10": "2 Bi at 2.11 to 2.22 Å (108 to 110° apart) and 2 La at 2.54 to 2.72 Å", "O6": "2 Bi at 2.06 and 2.31 Å (120° apart) and 2 La at 2.66 and 2.67 Å", "O7 and O12": "3 Bi at 2.16 to 2.46 Å", "O8 and O13": "2 Bi at 2.09 to 2.21 Å (133 to 136° apart) and 1 La at 2.67 to 2.70 Å", "O9": "4 Bi at 2.27 to 2.35 Å", "O14": "2 Bi at 2.08 and 3.00 Å and 2 La at 2.32 and 2.48 Å"}, "shortest_distances_of_other_pairs_Å": {"Bi–Bi": 3.51, "La–Bi": 3.56}, "lowest_mixture_of_other_formulas": [{"formula": "La3Bi5O12", "space_group": "I-43m", "share_of_atoms": 0.58, "formation_energy_eV_per_atom": -2.297, "structure_is_by_analogy": true}, {"formula": "Bi4O7", "space_group": "P-1", "share_of_atoms": 0.239, "formation_energy_eV_per_atom": -1.262, "structure_is_from": "the Materials Project"}, {"formula": "Bi2O3", "space_group": "P2_1/c", "share_of_atoms": 0.181, "formation_energy_eV_per_atom": -1.346, "structure_is_from": "the Materials Project"}], "energy_above_that_mixture_meV_per_atom": 69}, "structure": {"cell": {"a": 6.991, "b": 7.003, "c": 9.528, "alpha": 98.14, "beta": 97.1, "gamma": 118.37}, "sites": [["La", "1a", 0, 0, 0], ["La", "1a", 0.3297, 0.6495, 0.9676], ["Bi", "1a", 0.1827, 0.4372, 0.3202], ["Bi", "1a", 0.2766, 0.2545, 0.6631], ["Bi", "1a", 0.4603, 0.1234, 0.3092], ["Bi", "1a", 0.5619, 0.901, 0.6626], ["Bi", "1a", 0.644, 0.3038, 0.9704], ["Bi", "1a", 0.7642, 0.8433, 0.3219], ["Bi", "1a", 0.9031, 0.5342, 0.6608], ["O", "1a", 0.0814, 0.3807, 0.0972], ["O", "1a", 0.1127, 0.0725, 0.266], ["O", "1a", 0.414, 0.7833, 0.2824], ["O", "1a", 0.2279, 0.8013, 0.6282], ["O", "1a", 0.3083, 0.2509, 0.8859], ["O", "1a", 0.4031, 0.0524, 0.086], ["O", "1a", 0.5176, 0.4615, 0.3343], ["O", "1a", 0.5037, 0.597, 0.7375], ["O", "1a", 0.5985, 0.2487, 0.7244], ["O", "1a", 0.6445, 0.9938, 0.8941], ["O", "1a", 0.693, 0.7325, 0.0989], ["O", "1a", 0.7999, 0.1906, 0.3431], ["O", "1a", 1.0355, 0.3449, 0.7328], ["O", "1a", 1.0021, 0.6877, 0.8812]], "relaxed_in": "r²SCAN+rVV10", "before_relaxation": {"source": "a calculated one from the Materials Project", "space_group": "P1", "cell": {"a": 6.94, "b": 6.948, "c": 10.669, "alpha": 96.97, "beta": 95.7, "gamma": 119.13}, "sites": [["La", "1a", 0, 0, 0], ["La", "1a", 0.3295, 0.658, 0.9797], ["Bi", "1a", 0.1069, 0.4157, 0.2973], ["Bi", "1a", 0.2582, 0.2305, 0.6862], ["Bi", "1a", 0.4086, 0.0984, 0.291], ["Bi", "1a", 0.5584, 0.9112, 0.6835], ["Bi", "1a", 0.658, 0.3195, 0.9727], ["Bi", "1a", 0.7874, 0.7926, 0.2968], ["Bi", "1a", 0.8805, 0.5379, 0.6865], ["O", "1a", 0.0507, 0.393, 0.0914], ["O", "1a", 0.0713, 0.0732, 0.2253], ["O", "1a", 0.1676, 0.7768, 0.3257], ["O", "1a", 0.2186, 0.8328, 0.6879], ["O", "1a", 0.2875, 0.2842, 0.8967], ["O", "1a", 0.3777, 0.0177, 0.0863], ["O", "1a", 0.4528, 0.4701, 0.3209], ["O", "1a", 0.51, 0.5741, 0.6899], ["O", "1a", 0.5947, 0.2555, 0.7627], ["O", "1a", 0.6472, 0.9648, 0.8961], ["O", "1a", 0.6698, 0.6865, 0.0916], ["O", "1a", 0.715, 0.0693, 0.3259], ["O", "1a", 0.9677, 0.2805, 0.6846], ["O", "1a", 0.9723, 0.647, 0.8966]]}}, "notes_on_the_results": {"notes": ["DFT reaches this structure both by itself and after a learned potential has taken the relaxation's first steps. No distortion of lower symmetry was looked for, except any that an order of spins or orbitals brings, so the crystal may be unstable against one.", "The crystal's relaxation moved far from the starting structure.", "Through its 7 O, La1 shares edges with 3 La and 6 Bi, and corners with 3 Bi. Through its 9 O, La2 shares a face with 1 Bi, and edges with 3 La and 8 Bi. Through its 4 to 7 O, each Bi shares a face with 0 to 1 La, edges with 0 to 6 La and 1 to 3 Bi, and corners with 0 to 1 La and 3 to 5 Bi.", "The strongest bonds, judged by their lengths, form layers, and the shortest contact between those is Bi–O at 3.35 Å.", "Another structure of this formula, one from Alexandria in space group P1 too, lies 2 meV per atom above the crystal, which counts as a tie, and its volume is about 2% larger.", "The magnetic order is undecided, since the lowest states are too close to rank with confidence.", "Spin–orbit coupling changes the gap by at most a third, and on average narrows the direct gaps by under a third of the least one, so the bands are taken not to be inverted by it. Its band edges weren't searched for again with spin–orbit coupling, so its gap with that may be too wide.", "Where a spin is spread over several atoms, as here, the gap in r²SCAN+rVV10 was typically about half of HSE06's in our tests."]}, "run_times": {"relaxation_and_ground_state": ["The learned potential PET-MAD, first guess at the structure, which DFT may not use (23 atoms): 29 s on 4 vCPUs (AMD EPYC).", "r²SCAN+rVV10 single point, 37 runs: from 13 s (23 atoms, 40 k-points, light settings) to 84 s (23 atoms, 144 k-points, spin-polarised) on 16 vCPUs, summing to 20 min.", "r²SCAN+rVV10 relaxation, 7 runs (spin-polarised): from 28 s (23 atoms, 32 k-points, 2 steps) to 6.0 min (46 atoms, 24 k-points, 23 steps) on 16 vCPUs (AMD EPYC), summing to 21 min.", "r²SCAN+rVV10 single point with band energies, 3 runs (46 atoms, spin-polarised): from 72 s (18 k-points, bands at 13 k-points) to 6.6 min (60 k-points, bands at 113 k-points) on 16 vCPUs (AMD EPYC), summing to 12 min.", "r²SCAN+rVV10+SOC single point with band energies (46 atoms, 18 k-points, bands at 13 k-points): 34 min on 16 vCPUs (AMD EPYC).", "Together these used 23 vCPU-hours."]}}